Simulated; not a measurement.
{"formula": "SrCuF6", "space_group": "P-1", "property": "refractive index and optical absorption", "method": {"name": "r²SCAN by independent particles, moved to HSE06's gap, without excitons, local fields, phonons or spin–orbit coupling", "program": "dft", "known_error": "We have no test on magnets, and in our tests on 54 other crystals with direct gaps over 1.2 eV, it missed the refractive index measured below the gap by 3% on average."}, "notes": ["HSE06 can hold up moments and open a false gap in a compound of more than divalent copper that is really a metal.", "The onsets share the error of HSE06's gap. In our tests on 44 magnetic insulators of 3d metals, HSE06 missed the measured gap, mostly an edge of absorption, by 0.7 eV on average, and was usually too wide.", "The remaining notes are on the crystal's structure and ground state.", "r²SCAN can choose the wrong magnetic order, or give one to a crystal that really has none."], "caution": "Some of these results are doubtful; see the notes after them.", "values": {"refractive_index_at_long_wavelengths": 2.01, "electronic_permittivity": 4.03, "refractive_index_at_589_nm": 2.0, "refractive_index_at_589_nm_by_polarisation": {"at 44° from a": 2.03, "at 44° from c": 2.07, "at 38° from b": 2.19}, "birefringence_at_long_wavelengths": 0.252, "birefringence_at_589_nm": 0.16, "abbe_number": null, "onset_of_direct_absorption_at_1_per_μm_eV": 1.95, "onset_above_band_gap_eV": 0.1, "onset_of_direct_absorption_at_10_per_μm_eV": 2.02, "direct_absorption_at_589_nm_per_μm": 12, "efficiency_of_an_ideal_solar_cell_0.5_μm_thick_by_direct_absorption_percent": 19.7}, "structure": {"cell": {"a": 4.485, "b": 4.69, "c": 5.968, "alpha": 103.17, "beta": 127.47, "gamma": 81.5}, "sites": [["Sr", "1a", 0, 0, 0], ["Cu", "1g", 0, 0.5, 0.5], ["F", "2i", 0.0857, 0.5636, 0.2605], ["F", "2i", 0.2939, 0.1839, 0.5568], ["F", "2i", 0.3961, 0.7477, 0.8227]], "relaxed_in": "r²SCAN", "starting_structure": "a calculated one from the Alexandria database"}, "ground_state": {"method": "r²SCAN", "program": "dft", "energy_above_hull_meV_per_atom": 0, "magnetic_order": "antiferromagnetic"}, "notes_on_the_results": {"notes": ["Every transition is moved up by 1.53 eV, which makes the least direct gap 1.95 eV, as in HSE06. The band gap in HSE06 is 1.86 eV, and without phonons nothing is absorbed between the two.", "The transition across r²SCAN's least direct gap is forbidden or nearly so: its Kane energy 2|p|²/m is under 0.01 eV. No transition at that point up to 3.0 eV higher has a mean Kane energy of 1 eV. But absorption is strong just above that gap, so the transition across the least direct gap doesn't describe the edge.", "Some polarisation reaches 1 per μm at 1.95 eV, and at 2.52 eV all of them do, a spread of 0.57 eV. The first polarisation lies at 41° from b and the last at 64° from c, 74° apart. In between, the strongest absorption falls back to 0.02 per μm, at 2.28 eV.", "Up to 9 eV, the mean ε₂, smoothed by 0.1 eV, has peaks of 1.6 at 2.1 eV, 4.3 at 3.1 eV, 4.9 at 4.0 eV and 4.4 at 5.9 eV.", "Light of 589 nm lies above the direct gap, so the index there is the real part of a complex one, which we haven't tested and which can change fast with the wavelength. The mean index rises by 0.0948 from 656 to 486 nm, for an Abbe number of 10.4, which doesn't count, since the crystal absorbs at or near those wavelengths.", "Sunlight (AM1.5G) offers 18.1 mA/cm² above the band gap of 1.86 eV, of which a film 500 nm thick on a mirror, with no reflection at its front, absorbs 13.8 by direct transitions. With only the radiative loss of a perfect absorber with that gap, a film's efficiency would be 19.7%. That is as uncertain as the absorption near the edge.", "The shift exceeds the gap that it corrects, so the strength of the absorption near the edge is uncertain. Where that absorption is strong, the index is uncertain too, even at long wavelengths. In a magnet one shift for all transitions is crude, and those within an ion's own shell, which colour many such crystals, are missing.", "The remaining notes are on the crystal's structure and ground state.", "The crystal's relaxation moved far from the starting structure.", "Without a U, the gap in r²SCAN of a compound with moments on an open d shell can be several times too narrow."]}, "run_times": {"this_property": ["HSE06 single point with band energies (16 atoms, 45 k-points, bands at 11 k-points, spin-polarised): 63 s on 16 vCPUs (AMD EPYC).", "r²SCAN single point with independent-particle optics (16 atoms, 216 k-points, 108-point k-mesh for the optics, 126 bands, k·p interpolation between the k-points, spin-polarised): 64 s on 16 vCPUs (AMD EPYC).", "r²SCAN single point with independent-particle optics (16 atoms, 216 k-points, 1 k-point for the optics, 29 empty bands, spin-polarised): 70 s on 16 vCPUs (AMD EPYC).", "Together these used 53 vCPU-minutes."]}}